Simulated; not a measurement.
{"formula": "K3HgNi2F9", "space_group": "P-3m1", "property": "relaxed structure and formation energy", "method": {"name": "r²SCAN+U (U = 2.4 eV on Ni)", "program": "dft", "known_error": "On oxides and halides with a U in our tests, it missed measured formation enthalpies by 0.03 eV per atom and volumes by 1% on average. Its competing phases and elements may have used any of our builds. Put on one zero, their energies agreed within 0.13 meV per atom in nine of ten, but about one magnetic run in fifty ended in another state."}, "notes": ["A learned potential took the relaxation's first steps, and DFT finished it. No distortion of lower symmetry was looked for, except any that an order of spins or orbitals brings, so the crystal may be unstable against one.", "The values with spin–orbit coupling rest on a further run, with no atom moved and the spins started along c. All the others leave it out.", "The hull is built from a list of measured and predicted phases of these elements, in the same method. Most of those were relaxed by a learned potential and then loosely by DFT, which in a few left the potential's cell as it was.", "The energies of the metals with a U, and of O₂, F₂ and Cl₂, each have a shift that is fitted to measured formation enthalpies.", "In our tests on fluorides of Cr and Co, the method favoured the metal's higher valence by about 0.2 eV per metal atom, which bears on the energy above the hull.", "A label such as K1 counts that element's sites, in the structure's order.", "The formation energy is relative to bcc K, solid Hg, Ni's fitted energy and F₂'s fitted energy.", "Our list of phases has no other structure of this formula, so none was compared.", "In our tests on five chlorides and bromides, the gap in r²SCAN with a U was up to 1.5 eV too narrow. We have tested no fluoride, whose gap may be several eV too narrow.", "r²SCAN+U can choose the wrong magnetic order, or give one to a crystal that really has none."], "values": {"formation_energy_eV_per_atom": -2.489, "energy_above_hull_meV_per_atom": 24, "band_gap_eV": 3.33, "gap_is_direct": false, "least_direct_gap_eV": 3.37, "density_g_per_cm3": 4.61, "volume_Å3_per_atom": 14.55, "magnetic_order": "antiferromagnetic", "kind_of_order_is_decided_in_this_method": true, "net_moment_μB_per_formula_unit": 0.0, "formation_energy_with_spin_orbit_eV_per_atom": -2.485, "band_gap_with_spin_orbit_eV": 3.26, "dimensions_of_bonding": 3, "is_polar": false, "nearest_neighbours_Å": {"Ni–F": 1.98, "Hg–F": 2.26, "K–F": 2.87}, "neighbours": {"K1": "12 F (6 at 2.89 and 6 at 2.92 Å) [KF₁₂ cuboctahedron]", "K2": "12 F (3 at 2.87, 6 at 2.93 and 3 at 3.19 Å) [KF₁₂ cuboctahedron]", "Hg": "6 F at 2.26 Å [HgF₆ octahedron, angles 86 to 94°]", "Ni": "6 F (3 at 1.98 and 3 at 2.02 Å) [NiF₆ octahedron]", "F1": "2 Ni at 2.02 Å (180° apart) and 4 K (2 at 2.87 and 2 at 2.92 Å)", "F2": "1 Ni at 1.98 Å, 1 Hg at 2.26 Å (Ni–F–Hg 178°) and 4 K (1 at 2.89, 2 at 2.93 and 1 at 3.19 Å)"}, "shortest_distances_of_other_pairs_Å": {"K–Ni": 3.44, "K–Hg": 3.64}, "lowest_mixture_of_other_formulas": [{"formula": "KNiF3", "space_group": "Pm-3m", "share_of_atoms": 0.667, "formation_energy_eV_per_atom": -2.675, "structure_is_from": "the Materials Project"}, {"formula": "KHgF3", "space_group": "Pmma", "share_of_atoms": 0.333, "formation_energy_eV_per_atom": -2.19, "structure_is_from": "Alexandria"}], "energy_above_that_mixture_meV_per_atom": 24}, "structure": {"cell": {"a": 5.848, "c": 7.369}, "sites": [["K", "1a", 0, 0, 0], ["K", "2d", "1/3", "2/3", 0.3155], ["Hg", "1b", 0, 0, 0.5], ["Ni", "2d", "1/3", "2/3", 0.8484], ["F", "3e", 0.5, 0, 0], ["F", "6i", 0.175, 0.825, 0.6902]], "relaxed_in": "r²SCAN+U (U = 2.4 eV on Ni)", "before_relaxation": {"source": "a calculated one from the Alexandria database", "space_group": "P-3m1", "cell": {"a": 5.939, "c": 7.458}, "sites": [["K", "1a", 0, 0, 0], ["K", "2d", "1/3", "2/3", 0.3175], ["Hg", "1b", 0, 0, 0.5], ["Ni", "2d", "1/3", "2/3", 0.8485], ["F", "3e", 0.5, 0, 0], ["F", "6i", 0.1755, 0.8245, 0.69]]}}, "notes_on_the_results": {"notes": ["Through its 6 F, Hg shares corners with 6 Ni. Through its 6 F, Ni shares corners with 3 Hg and 3 Ni (Ni–F–Ni 180°). That count leaves out K.", "Occupations of the d shells' natural orbitals, out of 1 for each spin, with U = 2.4 eV on Ni: Ni, majority 1.00 × 3, 0.99 × 2 and minority 1.00 × 3, 0.11 × 2.", "The band gap is indirect, from K to Γ. The least direct gap lies at Γ."]}, "run_times": {"relaxation_and_ground_state": ["The learned potential PET-OMat, first guess at the structure, which DFT may not use (15 atoms): 7 s on 4 vCPUs (AMD EPYC).", "r²SCAN+U single point, 9 runs: from 5 s (15 atoms, 36 k-points, spin-polarised, light settings) to 41 s (30 atoms, 18 k-points, spin-polarised, light settings) on 4 vCPUs, summing to 2.8 min.", "r²SCAN+U single point, 4 runs (spin-polarised): from 9 s (30 atoms, 24 k-points, light settings) to 23 s (15 atoms, 240 k-points) on 16 vCPUs (Intel Xeon), summing to 54 s.", "r²SCAN+U relaxation (15 atoms, 48 k-points, spin-polarised, 5 steps): 7 s on 16 vCPUs (Intel Xeon).", "r²SCAN+U single point with band energies, 2 runs (15 atoms, 240 k-points, spin-polarised): 19 s (bands at 13 k-points) and 47 s (bands at 39 k-points) on 16 vCPUs (Intel Xeon).", "r²SCAN+U single point with band energies (15 atoms, 36 k-points, bands at 8 k-points, spin-polarised): 37 s on 4 vCPUs (Intel Xeon).", "r²SCAN+U+SOC single point with band energies (15 atoms, 36 k-points, bands at 8 k-points): 8 s on 16 vCPUs (AMD EPYC).", "Together these used 50 vCPU-minutes."]}}